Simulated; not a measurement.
{"series": "Capture at the (+1/0) level of defects on a site of O in bixbyite Sc₂O₃", "what_changes": "the atom that is put in", "about": "These values are gathered from the members' own records, and the series may have further members that aren't given here. A pair of members is compared in the methods that have both. The methods disagree on it if two put it in opposite orders, each by more than any stated margin, and it's otherwise too close to tell if one is within that margin. Signs are counted likewise. A percentage is null where the mean size is within the margin. Agreement between methods doesn't show that they're right.", "quantities": [{"quantity": "the level above the valence band, in eV", "methods_and_checks": ["DFT, in supercells of 120 to 224 sites, with the screened hybrid HSE06, r²SCAN with 1/ε∞ of exact exchange (DD-r²SCAN), the middle-range hybrid HISS and plain r²SCAN. Each has its own band edges and its own curves, along the line between the two charges' minima. A small v is a vacancy. HSE06's levels passed their lab check, missing 55 measured ones, mostly in Si, Ge and GaN, by 0.13 eV on average (10% of the gap), while HISS's and r²SCAN's failed it. HSE06's differences within a host missed by 0.14 eV, nearly their own mean size, its only three in oxides were about 0.4 eV too shallow, and no gate oxide or silicon nitride was checked."], "members": [{"member": "v_O", "HSE06": 4.22, "DD-r²SCAN": 4.81, "HISS": 4.87, "r²SCAN": 3.48}, {"member": "N_O", "note": "Its own record has further notes.", "HSE06": 1.88, "DD-r²SCAN": 2.12, "HISS": 2.29, "r²SCAN": 0.96}, {"member": "F_O", "HSE06": 5.28, "DD-r²SCAN": 5.86, "HISS": 6.03, "r²SCAN": 4.42}], "agreement": {"margin": 0.03, "all methods": {"on_each_member's_sign": {"agree": 3, "disagree": 0}, "on_each_pair's_order": {"agree": 3, "disagree": 0}}, "DD-r²SCAN against HSE06": {"on_each_member's_sign": {"agree": 3, "disagree": 0}, "on_each_pair's_order": {"agree": 3, "disagree": 0}, "mean_difference": 0.47, "mean_absolute_difference_as_percent_of_the_mean_size": 12.4, "mean_absolute_difference_in_changes_between_members_as_percent_of_their_mean_size": 10.3}, "HISS against HSE06": {"on_each_member's_sign": {"agree": 3, "disagree": 0}, "on_each_pair's_order": {"agree": 3, "disagree": 0}, "mean_difference": 0.603, "mean_absolute_difference_as_percent_of_the_mean_size": 15.9, "mean_absolute_difference_in_changes_between_members_as_percent_of_their_mean_size": 10.0}, "r²SCAN against HSE06": {"on_each_member's_sign": {"agree": 3, "disagree": 0}, "on_each_pair's_order": {"agree": 3, "disagree": 0}, "mean_difference": -0.84, "mean_absolute_difference_as_percent_of_the_mean_size": 22.1, "mean_absolute_difference_in_changes_between_members_as_percent_of_their_mean_size": 5.3}}}, {"quantity": "the mean of the two charges' relaxation energies, in eV", "methods_and_checks": ["DFT, in supercells of 120 to 224 sites, with the screened hybrid HSE06, r²SCAN with 1/ε∞ of exact exchange (DD-r²SCAN), the middle-range hybrid HISS and plain r²SCAN. Each has its own band edges and its own curves, along the line between the two charges' minima. A small v is a vacancy. These missed their lab check: 20 in HSE06, mostly in GaN, were too large by 0.17 eV on average (53% of their mean), as an offset and not a factor, though changes within a host were good to 28%."], "members": [{"member": "v_O", "HSE06": 0.87, "DD-r²SCAN": 0.89, "HISS": 0.93, "r²SCAN": 0.78}, {"member": "N_O", "note": "Its own record has further notes.", "HSE06": 3.03, "DD-r²SCAN": 3.24, "HISS": 3.44, "r²SCAN": 2.58}, {"member": "F_O", "note": "HSE06's, DD-r²SCAN's, HISS's and r²SCAN's rest on an extended curve.", "HSE06": 1.25, "DD-r²SCAN": 1.29, "HISS": 1.33}]}, {"quantity": "the classical barrier to capturing an electron, in eV, where the level is in the gap and the curves give one under 2.5", "methods_and_checks": ["DFT, in supercells of 120 to 224 sites, with the screened hybrid HSE06, r²SCAN with 1/ε∞ of exact exchange (DD-r²SCAN), the middle-range hybrid HISS and plain r²SCAN. Each has its own band edges and its own curves, along the line between the two charges' minima. A small v is a vacancy. These missed their lab check: half of 16 in HSE06 were 0.12 to 2.3 eV where the measured activation energy is under 0.09, so a high one doesn't show that the real capture is slow."], "members": [{"member": "v_O", "r²SCAN": 0.02}, {"member": "N_O", "note": "Its own record has further notes. HSE06's, DD-r²SCAN's, HISS's and r²SCAN's rest on an extended curve.", "HSE06": 0.0, "DD-r²SCAN": 0.01, "HISS": 0.01, "r²SCAN": 0.01}, {"member": "F_O", "note": "HSE06's, DD-r²SCAN's, HISS's and r²SCAN's rest on an extended curve.", "DD-r²SCAN": 0.03, "HISS": 0.08}]}, {"quantity": "the classical barrier to capturing a hole, in eV, where the level is in the gap and the curves give one under 2.5", "methods_and_checks": ["DFT, in supercells of 120 to 224 sites, with the screened hybrid HSE06, r²SCAN with 1/ε∞ of exact exchange (DD-r²SCAN), the middle-range hybrid HISS and plain r²SCAN. Each has its own band edges and its own curves, along the line between the two charges' minima. A small v is a vacancy. These missed their lab check: half of 16 in HSE06 were 0.12 to 2.3 eV where the measured activation energy is under 0.09, so a high one doesn't show that the real capture is slow."], "members": [{"member": "v_O", "note": "HSE06's is over 2.5."}, {"member": "N_O", "note": "Its own record has further notes.", "HSE06": 0.08, "DD-r²SCAN": 0.02, "HISS": 0.03}, {"member": "F_O", "note": "HSE06's is over 2.5."}]}]}